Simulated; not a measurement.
{"formula": "La2Pd2Ga", "space_group": "P4/mbm", "property": "relaxed structure and formation energy", "method": {"name": "r²SCAN", "program": "dft", "known_error": "On alloys and other crystals with few anions or none in our tests, it missed measured formation enthalpies by 0.05 eV per atom and volumes by 1.5% on average. Its competing phases and elements may have used any of our builds. Put on one zero, their energies agreed within 0.13 meV per atom in nine of ten, but about one magnetic run in fifty ended in another state."}, "notes": ["A learned potential took the relaxation's first steps, and DFT finished it. No distortion of lower symmetry was looked for, except any that an order of spins or orbitals brings, so the crystal may be unstable against one.", "The hull is built from a list of measured and predicted phases of these elements, in the same method. Most of those were relaxed by a learned potential and then loosely by DFT, which in a few left the potential's cell as it was.", "In our tests the cohesive energies of 22 transition metals missed by 0.4 eV per atom on average, and a compound carries its elements' errors in proportion.", "The states at the Fermi level are averaged over about 0.1 eV.", "The formation energy is relative to double hcp La, fcc Pd (ferromagnetic in r²SCAN, unlike the real metal; the moments lower that metal by about 10 meV per Pd atom) and α-Ga."], "values": {"formation_energy_eV_per_atom": -0.828, "energy_above_hull_meV_per_atom": 44, "cohesive_energy_eV_per_atom": 4.61, "band_gap_eV": 0.0, "states_at_fermi_level_per_eV_per_atom": 0.64, "unenhanced_sommerfeld_coefficient_mJ_per_K2_per_mol_of_atoms": 1.52, "density_g_per_cm3": 7.84, "volume_Å3_per_atom": 23.72, "magnetic_order": "none", "dimensions_of_bonding": 3, "is_polar": false, "nearest_neighbours_Å": {"Pd–Pd": 2.8, "La–Pd": 2.88, "Pd–Ga": 3.04}, "neighbours": {"La": "6 Pd (2 at 2.88 and 4 at 3.13 Å), 4 Ga at 3.46 Å and 7 La (1 at 3.96, 2 at 3.97 and 4 at 4.01 Å)", "Pd": "1 Pd at 2.80 Å, 6 La (2 at 2.88 and 4 at 3.13 Å) and 2 Ga at 3.04 Å", "Ga": "4 Pd at 3.04 Å and 8 La at 3.46 Å"}, "shortest_distances_of_other_pairs_Å": {"Ga–Ga": 3.97}, "lowest_mixture_of_other_formulas": [{"formula": "LaPdGa", "space_group": "Pnma", "share_of_atoms": 0.6, "formation_energy_eV_per_atom": -0.89, "structure_is_by_analogy": true}, {"formula": "LaPd", "space_group": "Cmcm", "share_of_atoms": 0.4, "formation_energy_eV_per_atom": -0.844, "structure_is_from": "the Materials Project"}], "energy_above_that_mixture_meV_per_atom": 44}, "structure": {"cell": {"a": 7.73, "c": 3.97}, "sites": [["La", "4g", 0.1811, 0.6811, 0], ["Pd", "4h", 0.372, 0.872, 0.5], ["Ga", "2b", 0, 0, 0.5]], "relaxed_in": "r²SCAN", "before_relaxation": {"source": "a calculated one from the Alexandria database", "space_group": "P4/mbm", "cell": {"a": 7.76, "c": 3.981}, "sites": [["La", "4g", 0.1793, 0.6793, 0], ["Pd", "4h", 0.3712, 0.8712, 0.5], ["Ga", "2b", 0, 0, 0.5]]}}, "notes_on_the_results": {"notes": ["Another structure of this formula, one from Alexandria in space group Immm, lies 19 meV per atom below the crystal. That structure has a formation energy of −0.847 eV per atom and 23.0 Å³ per atom, and is listed with 5 atoms in its primitive cell. On its own mesh of k-points, that structure's gap is zero in r²SCAN.", "The relaxed crystal is itself among the listed phases, one built by analogy with a form of La₂Pd₂In.", "No lower state came from starting with parallel spins."]}, "run_times": {"relaxation_and_ground_state": ["The learned potential PET-MAD, first guess at the structure, which DFT may not use (10 atoms): 12 s on 4 vCPUs (AMD EPYC).", "r²SCAN single point, 5 runs (10 atoms): from 18 s (160 k-points, light settings) to 45 s (400 k-points) on 4 vCPUs (Intel Xeon), summing to 2.8 min.", "r²SCAN relaxation (10 atoms, 160 k-points, 4 steps): 12 s on 16 vCPUs (Intel Xeon).", "r²SCAN single point with band energies (10 atoms, 180 k-points, bands at 118 k-points): 23 s on 16 vCPUs (Intel Xeon).", "Together these used 21 vCPU-minutes."]}}